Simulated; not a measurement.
{"molecule": "Ru(OH)4", "what": "How tetrahydroxoruthenium ionises, takes up an electron and breaks into ions, in the gas", "formula": "H4O4Ru", "ligands": {"OH": "hydroxo"}, "about": "Each species is calculated as one molecule in vacuum, in its lowest form found. Molecules are chosen to fill series, and some have never been made.", "series": ["The ions of M(OH)4, in the gas", "The ions of RuX4, in the gas", "The ions of RuF₄₋ₙ(OH)ₙ, in the gas", "The ions of RuCl₄₋ₙ(OH)ₙ, in the gas", "The ions of Ru(OH)ₙ, in the gas", "Ions by the loss of OH from M(OH)4, in the gas", "Ions by the loss of X from RuX4, in the gas", "Ions by the loss of OH from Ru(OH)ₙ, in the gas"], "method": {"program": "PySCF 2.15.1, with density fitting. Our own code converges most of its orbitals, by direct minimisation, moves the atoms, and does some of its sums in a faster order.", "structures": "Relaxed in ωB97X-D3(BJ) and def2-TZVP (def2-SVP on C and H past 12 atoms), with core potentials beyond Kr, and with diffuse s and p functions for an anion. Differences of its forces gave the harmonic vibrations. Hirshfeld's charges and spins rest on spherical, spin-restricted Hartree–Fock atoms in their ground configurations, with fractional fillings.", "search": "A neutral's shapes, conformers and spins were searched with the learned potential OrbMol-v2, and then with DFT. Each ion was relaxed in its likely spins, first in def2-SVP, from the neutral's structure, from forms that the potential proposed and, with up to 8 atoms, from stretched and bent ones. It's the lowest form that any start reached, even if its bonds changed. Other isomers weren't searched for, and may lie lower.", "energies": "Differences of single points on those structures, with all electrons and scalar relativity (X2C), in x2c-TZVPPall with diffuse s, p and d functions (on H, x2c-TZVPall with a diffuse s). Each electronic state is the lowest found in ωB97X-D3(BJ), and the other methods start from it. Open shells are unrestricted, and so is a singlet where that was found to lower it. The main method is ωB97M-V, whose VV10 term is added after convergence, and B2GP-PLYP is a double hybrid. Each species has the spin that is lowest in ωB97M-V, unless all three other functionals put another lower. PBE0, and r²SCAN more so, tend to spread a hole or an extra electron too widely, which makes such ions too stable. An anion counts only if it holds its electron, in ωB97M-V and at its own structure, since the energy of one that doesn't depends on the basis.", "CCSD(T)": "On BHandHLYP's determinant of the same state, in x2c-QZVPPall with diffuse s to f functions (on H, x2c-TZVPPall with diffuse s and p). The empty orbitals are cut to the natural ones with fillings over about 10⁻⁴, and MP2 adds the rest. The valence is correlated, with the outer core of groups 1 to 12 and the filled d shell of groups 13 and 14. It isn't extrapolated to a complete basis.", "shared_terms": "Every method's value includes the same spin–orbit shift, from two-component X2C with Boettger's screening, in a split-valence basis, with 30% exact and 70% non-collinear Slater exchange, whose spin part is scaled where a transition metal's spin would otherwise change. In tests that scaling itself lowered a state by up to 0.14 eV (2% of an ionisation energy), and which states had it isn't recorded. The shift can also miss much of a degenerate level's lowering, which matters most in small radicals of heavy metals. Adiabatic values and thresholds are for 0 K, with the same unscaled zero-point energies. Vertical ones have none. An affinity is positive where the anion lies below the neutral.", "neutrals_whose_search_was_refined_in_PBE0-D3(BJ)_in_dft": ["OH"]}, "checks_against_measurements": ["On 24 measured vertical ionisation energies of transition metals' compounds (d⁰ and d¹⁰ halides and oxides, metallocenes and two carbonyls), ωB97M-V is off by a mean of 0.22 eV (2.3%), which passes the limit of 5% that was set beforehand, as do its trends. It had no case like this one, so this counts as unchecked.", "On 23 measured adiabatic ionisation energies of transition metals' compounds (small oxides, carbonyls, Cp compounds and three monofluorides), ωB97M-V is off by a mean of 0.22 eV (2.9%), which passes the limit of 5% that was set beforehand, as do its trends. It had no case like this one, so this counts as unchecked.", "On 36 measured adiabatic electron affinities of transition metals' compounds (mostly oxides and carbonyls, with only two halides), ωB97M-V is off by a mean of 0.20 eV (9.8%), which passes the limit of 12% that was set beforehand, as do its trends. It had no case like this one, so this counts as unchecked.", "On 14 measured vertical detachment energies (two thirds of them of metal halides' closed-shell anions), ωB97M-V is off by a mean of 0.13 eV (2.7%), but that is too few to judge. It gave no value for 1 more. Its mean signed error is -2.0%, and its largest is 0.22 eV. Its differences between related molecules are 17% off, and 5 of the 5 that are clearly not zero have the right sign. The other methods' mean errors are PBE0-D3(BJ) 11.1% on 14, r²SCAN-D4 15.0% on 14, B2GP-PLYP-D3(BJ) 5.4% on 14, CCSD(T) 1.2% on 14.", "On 16 measured thresholds of dissociative ionisation (of halomethanes, three hydrides and three carbonyls), ωB97M-V is off by a mean of 0.25 eV (2.1%), which passes the limit of 3% that was set beforehand, as do its trends. It had no case like this one, so this counts as unchecked.", "Vertical affinities and the other thresholds have no check of their own."], "check_of_the_search": "120 of these molecules, of up to 25 atoms, were drawn at random and calculated again from other starts, with twice the search. Of 63 main-group ones, 59 kept their ionisation energies and adiabatic affinity within 0.05 eV (about 0.5% of an ionisation energy), and in 1 a value changed by over 0.2 eV or only one search found the ion. Of 57 with a transition metal, 54 kept their ionisation energies and adiabatic affinity within 0.05 eV (about 0.5% of an ionisation energy), and in none a value changed by over 0.2 eV or only one search found the ion.", "check_in_a_second_code": "Psi4 1.11 repeated ωB97M-V's single points for 56 small molecules drawn at random, from its own first guess and with no search for the electronic state. Of 99 adiabatic ionisation energies and affinities, 88 agree within 0.02 eV (about 0.2% of an ionisation energy, or 1% of an affinity), and 9 differ by over 0.1 eV. In 8 of those Psi4's total energies are the higher, as they would be if it stopped in a higher state. The median difference is 0.3 meV. ", "doubts": ["Some of these results are doubtful; see the notes after them."], "ionisation": {"vertical_ionisation_energy": {"eV": {"ωB97M-V": 9.34, "PBE0-D3(BJ)": 9.0, "r²SCAN-D4": 8.59, "B2GP-PLYP-D3(BJ)": 8.9, "CCSD(T)": 9.06}, "agreement": "They agree on its sign, and span 0.75 eV (8% of ωB97M-V's).", "of_which_eV": {"spin–orbit": 0.0}}, "adiabatic_ionisation_energy": {"eV": {"ωB97M-V": 8.83, "PBE0-D3(BJ)": 8.52, "r²SCAN-D4": 8.21, "B2GP-PLYP-D3(BJ)": 8.45, "CCSD(T)": 8.69}, "agreement": "They agree on its sign, and span 0.62 eV (7% of ωB97M-V's).", "of_which_eV": {"zero-point": -0.01, "spin–orbit": 0.01}}, "the_ion's_relaxation_from_the_neutral's_structure_in_ωB97M-V_eV": -0.5, "the_orbital_that_is_emptied_in_ωB97M-V": {"percent_on": {"Ru 4d": 72, "O 2p": 22}, "rms_radius_Å": 1.3, "without_that_electron_it_is_a": "doublet"}}, "attachment": {"vertical_electron_affinity": {"eV": {"ωB97M-V": 0.47, "PBE0-D3(BJ)": 0.48, "r²SCAN-D4": 0.47, "B2GP-PLYP-D3(BJ)": 0.12, "CCSD(T)": 0.43}, "agreement": "They agree on its sign, and span 0.36 eV (77% of ωB97M-V's).", "of_which_eV": {"spin–orbit": 0.0}}, "adiabatic_electron_affinity": {"eV": {"ωB97M-V": 2.57, "PBE0-D3(BJ)": 2.5, "r²SCAN-D4": 2.47, "B2GP-PLYP-D3(BJ)": 2.49, "CCSD(T)": 2.69}, "agreement": "They agree on its sign, and span 0.22 eV (9% of ωB97M-V's).", "of_which_eV": {"zero-point": 0.14, "spin–orbit": -0.01}}, "anion's_vertical_detachment_energy": {"eV": {"ωB97M-V": 3.27, "PBE0-D3(BJ)": 2.9, "r²SCAN-D4": 2.64, "B2GP-PLYP-D3(BJ)": 3.01, "CCSD(T)": 3.16}, "agreement": "They agree on its sign, and span 0.63 eV (19% of ωB97M-V's).", "of_which_eV": {"spin–orbit": -0.01}}, "the_ion's_relaxation_from_the_neutral's_structure_in_ωB97M-V_eV": -1.98, "the_extra_electron's_orbital_in_the_relaxed_anion_in_ωB97M-V": {"percent_on": {"Ru 4d": 76, "Ru 5s": 15, "O 2p": 8}, "rms_radius_Å": 1.3, "without_that_electron_it_is_a": "quintet"}}, "breaking": {"a_threshold_is": "The least energy that an electron has to bring, for two parts at rest in their lowest forms. An ion can appear later than that, since no barrier or rate of breaking is calculated, and attachment happens only at the molecule's resonances, which aren't calculated either. A negative threshold means that the step gives out energy. To break a bond into neutrals or an ion pair, an electron usually has to excite the molecule first, which can take several eV more than the energy given. Only the breaks that are listed were calculated, and another, such as one within a ligand or the loss of H2 or HX, may need less.", "breaks": [{"parts": [{"species": "Ru(OH)3", "name": "trihydroxoruthenium", "spins": {"Ru(OH)3": "doublet", "Ru(OH)3⁺": "triplet", "Ru(OH)3⁻": "singlet"}, "in_ωB97M-V_eV": {"adiabatic ionisation energy": 8.6, "adiabatic electron affinity": 1.37}}, {"species": "OH", "name": "hydroxyl radical", "spins": {"OH": "doublet", "OH⁺": "triplet", "OH⁻": "singlet"}, "in_ωB97M-V_eV": {"adiabatic ionisation energy": 12.98, "adiabatic electron affinity": 1.7}}], "thresholds": [{"bond dissociation energy at 0 K": "Ru(OH)4 → Ru(OH)3 + OH", "eV": {"ωB97M-V": 2.8, "PBE0-D3(BJ)": 2.78, "r²SCAN-D4": 2.99, "B2GP-PLYP-D3(BJ)": 2.92, "CCSD(T)": 2.93}, "agreement": "They agree on its sign, and span 0.21 eV (8% of ωB97M-V's).", "of_which_eV": {"zero-point": -0.18, "spin–orbit": -0.02}}, {"dissociative ionisation": "e⁻ + Ru(OH)4 → Ru(OH)3⁺ + OH + 2 e⁻", "eV": {"ωB97M-V": 11.4, "PBE0-D3(BJ)": 11.17, "r²SCAN-D4": 11.14, "B2GP-PLYP-D3(BJ)": 11.31, "CCSD(T)": 11.43}, "agreement": "They agree on its sign, and span 0.29 eV (3% of ωB97M-V's).", "of_which_eV": {"zero-point": -0.24, "spin–orbit": -0.01}, "dissociation_energy_of_Ru(OH)4⁺_into_these_in_ωB97M-V_eV": 2.57}, {"dissociative ionisation": "e⁻ + Ru(OH)4 → Ru(OH)3 + OH⁺ + 2 e⁻", "eV": {"ωB97M-V": 15.77, "PBE0-D3(BJ)": 15.73, "r²SCAN-D4": 15.99, "B2GP-PLYP-D3(BJ)": 15.85, "CCSD(T)": 15.85}, "agreement": "They agree on its sign, and span 0.26 eV (2% of ωB97M-V's).", "of_which_eV": {"zero-point": -0.22, "spin–orbit": -0.02}, "dissociation_energy_of_Ru(OH)4⁺_into_these_in_ωB97M-V_eV": 6.94}, {"dissociative attachment": "e⁻ + Ru(OH)4 → Ru(OH)3⁻ + OH", "eV": {"ωB97M-V": 1.43, "PBE0-D3(BJ)": 1.52, "r²SCAN-D4": 1.76, "B2GP-PLYP-D3(BJ)": 1.48, "CCSD(T)": 1.38}, "agreement": "They agree on its sign, and span 0.38 eV (27% of ωB97M-V's).", "of_which_eV": {"zero-point": -0.23, "spin–orbit": 0.0}, "dissociation_energy_of_Ru(OH)4⁻_into_these_in_ωB97M-V_eV": 4.0}, {"dissociative attachment": "e⁻ + Ru(OH)4 → Ru(OH)3 + OH⁻", "eV": {"ωB97M-V": 1.09, "PBE0-D3(BJ)": 1.2, "r²SCAN-D4": 1.38, "B2GP-PLYP-D3(BJ)": 1.18, "CCSD(T)": 1.15}, "agreement": "They agree on its sign, and span 0.29 eV (27% of ωB97M-V's).", "of_which_eV": {"zero-point": -0.18, "spin–orbit": -0.02}, "dissociation_energy_of_Ru(OH)4⁻_into_these_in_ωB97M-V_eV": 3.67}, {"ion pair": "e⁻ + Ru(OH)4 → Ru(OH)3⁺ + OH⁻ + e⁻", "eV": {"ωB97M-V": 9.7, "PBE0-D3(BJ)": 9.59, "r²SCAN-D4": 9.53, "B2GP-PLYP-D3(BJ)": 9.57, "CCSD(T)": 9.65}, "agreement": "They agree on its sign, and span 0.17 eV (2% of ωB97M-V's).", "of_which_eV": {"zero-point": -0.24, "spin–orbit": -0.01}}]}], "notes": ["In ωB97M-V the lowest dissociative ionisation here is e⁻ + Ru(OH)4 → Ru(OH)3⁺ + OH + 2 e⁻, at 11.40 eV. It's the lowest in the other methods too.", "In ωB97M-V the lowest dissociative attachment here is e⁻ + Ru(OH)4 → Ru(OH)3 + OH⁻, at 1.09 eV. It's the lowest in the other methods too."]}, "structures": [{"species": "Ru(OH)4", "spin": "singlet", "spins_relaxed": ["singlet", "triplet", "quintet"], "starts_relaxed": {"by the learned potential": 74, "by DFT": 6}, "in_ωB97X-D3(BJ)": {"parts": [{"part": "Ru", "count": 1, "Hirshfeld_charge_e": 0.75}, {"part": "OH", "count": 1, "distances_Å": {"Ru–O": 1.834}, "Hirshfeld_charge_e": -0.18}, {"part": "OH", "count": 1, "distances_Å": {"Ru–O": 1.942}, "Hirshfeld_charge_e": -0.25}, {"part": "OH", "count": 2, "distances_Å": {"Ru–O": 1.818}, "Hirshfeld_charge_e": -0.16}], "angles_degrees": {"O–Ru–O": [89, 99, 120]}, "zero_point_energy_eV": 1.572, "atoms_Å": "Ru 0.000 0.000 0.000; O 0.634 1.349 -1.069; H 0.853 2.168 -0.606; O 0.067 0.916 1.712; H 0.408 1.811 1.616; O 1.144 -1.243 0.672; H 1.385 -0.958 1.570; O -1.790 -0.210 0.235; H -2.029 0.246 1.060"}}, {"species": "Ru(OH)4⁺", "spin": "doublet", "⟨S²⟩_in_ωB97M-V": 0.75, "spins_relaxed": ["doublet", "quartet"], "starts_relaxed": {"by the learned potential": 38, "by DFT": 4}, "in_ωB97X-D3(BJ)": {"parts": [{"part": "Ru", "count": 1, "Hirshfeld_charge_e": 1.0, "Hirshfeld_spin": 0.64}, {"part": "OH", "count": 1, "distances_Å": {"Ru–O": 1.822}, "Hirshfeld_charge_e": 0.01, "Hirshfeld_spin": 0.27}, {"part": "OH", "count": 2, "distances_Å": {"Ru–O": 1.779}, "Hirshfeld_charge_e": 0.01, "Hirshfeld_spin": 0.05}, {"part": "OH", "count": 1, "distances_Å": {"Ru–O": 1.814}, "Hirshfeld_charge_e": -0.03, "Hirshfeld_spin": -0.01}], "angles_degrees": {"O–Ru–O": [87, 100, 118, 120]}, "zero_point_energy_eV": 1.562, "atoms_Å": "Ru 0.000 0.000 0.000; O -0.469 0.770 1.583; H 0.043 1.593 1.716; O -1.556 0.058 -0.860; H -2.317 0.513 -0.457; O 1.149 1.387 -0.213; H 1.675 1.377 -1.031; O 0.649 -1.552 0.578; H 0.735 -1.717 1.534"}}, {"species": "Ru(OH)4⁻", "spin": "quartet", "⟨S²⟩_in_ωB97M-V": 3.76, "spins_relaxed": ["doublet", "quartet", "sextet"], "electronic_energies_of_other_low_spins_over_this_one_eV": {"doublet": {"ωB97M-V": 0.52, "PBE0-D3(BJ)": 0.58, "r²SCAN-D4": 0.58, "B2GP-PLYP-D3(BJ)": 0.66, "note": "This is a mixture of spins (⟨S²⟩ is 1.43 in ωB97M-V), so the pure doublet's gap may differ much."}}, "starts_relaxed": {"by the learned potential": 72, "by DFT": 5}, "in_ωB97X-D3(BJ)": {"parts": [{"part": "Ru", "count": 1, "Hirshfeld_charge_e": 0.44, "Hirshfeld_spin": 2.45}, {"part": "OH", "count": 4, "distances_Å": {"Ru–O": 1.952}, "Hirshfeld_charge_e": -0.36, "Hirshfeld_spin": 0.14}], "angles_degrees": {"O–Ru–O": [90, 180]}, "zero_point_energy_eV": 1.434, "atoms_Å": "Ru 0.000 0.000 0.000; O 1.135 1.480 -0.576; H 2.022 1.131 -0.707; O -1.534 1.205 0.070; H -1.227 2.080 -0.187; O 1.535 -1.205 -0.069; H 1.230 -2.077 0.199; O -1.135 -1.479 0.577; H -2.025 -1.133 0.696"}}], "notes_on_the_results": {"doubts": ["The triplet of Ru(OH)3⁻ lies too close to its singlet to be sure of its spin.", "In B2GP-PLYP-D3(BJ), Ru(OH)4⁻ at the neutral's structure slid away from the electronic state that it started in."]}, "run_times": ["search over shapes, conformers and spins, with the learned potential OrbMol-v2, 2 runs (7 to 9 atoms): 43 to 66 s each on 4 vCPUs (AMD EPYC, Intel Xeon).", "ωB97X-D3(BJ) relaxations of a neutral species, with its vibrations, and its single points in four functionals and with spin–orbit coupling, and its ions at that structure, its Hartree–Fock orbitals and its dipole in small fields, in PySCF, 3 runs (2 to 9 atoms): 21 to 1,996 s each on 4 vCPUs (AMD EPYC).", "CCSD(T) in a quadruple-zeta basis, in PySCF, 12 runs (7 to 9 atoms): 148 to 5,683 s each on 16 vCPUs (AMD EPYC, Intel Xeon).", "search over the ions' shapes, conformers and spins, with the learned potential OrbMol-v2, 2 runs (7 to 9 atoms): 82 to 108 s each on 4 vCPUs (AMD EPYC).", "ωB97X-D3(BJ) relaxations of a cation, with its vibrations, and its single points in four functionals and with spin–orbit coupling, in PySCF, 3 runs (2 to 9 atoms): 16 to 1,503 s each on 4 vCPUs (AMD EPYC).", "ωB97X-D3(BJ) relaxations of an anion, with its vibrations, and its single points in four functionals and with spin–orbit coupling, in PySCF, 3 runs (2 to 9 atoms): 16 to 1,823 s each on 4 vCPUs (AMD EPYC, Intel Xeon).", "CCSD(T) in a quadruple-zeta basis, in PySCF, 3 runs (2 atoms): 8 s each on 4 vCPUs (AMD EPYC)."]}